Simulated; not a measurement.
{"formula": "Np(BF4)3", "space_group": "P6_3/m", "property": "Mössbauer parameters", "of": {"nucleus": "237Np"}, "method": {"name": "r²SCAN", "program": "dft", "known_error": "In our tests its isomer shifts missed 6 measured ones by 6 mm/s on average, of a range of 92."}, "notes": ["The parameters are for atoms at rest. They are calculated with harder PAW data than usual. Velocities are for the γ ray of 59.54 keV. They are calculated without the U, on the structure and in the magnetic order that r²SCAN+U gave. The coupling is eQVzz, for the ground level's tabulated quadrupole moment Q of +3886 mb (Stone, IAEA, INDC(NDS)-0833, 2021).", "The isomer shift is against NpAl₂, from the density at the nucleus by a straight line that is fitted to the measured shifts of 6 sites. So few sites, of which only one is in a metal, make the known error itself unsure. The one of Np(VI) was missed by 16 mm/s when it was left out of the fit. We haven't compared this nucleus's calculated couplings with measured ones.", "Spin–orbit coupling is left out, which can move the gradients at and beside Np. In our tests it moved some heavy elements' by next to nothing, and Bi's in Bi₂Se₃ by over half.", "The gradients are those of the magnetic state, whose order, uneven filling of the orbitals or slight distortion can give a site a gradient or an asymmetry that the structure's symmetry forbids.", "The remaining notes are on the crystal's structure and ground state.", "The ground state's moments on neptunium are the spins alone, without the orbital moments that spin–orbit coupling brings. The real moments on neptunium, and their order, may be quite different, or they may vanish.", "With spin–orbit coupling a gap in r²SCAN+U is usually too narrow, so it needn't be nearer the real one than the gap without.", "r²SCAN+U can choose the wrong magnetic order, or give one to a crystal that really has none."], "caution": "The crystal's structure or ground state is in some doubt; see the notes after the results.", "structure": {"cell": {"a": 9.047, "c": 5.874}, "sites": [["Np", "2c", "1/3", "2/3", 0.25], ["B", "6h", 0.3842, 0.0931, 0.25], ["F", "6h", 0.0244, 0.4715, 0.25], ["F", "6h", 0.2145, 0.0131, 0.25], ["F", "12i", 0.2002, 0.7433, 0.5556]], "relaxed_in": "r²SCAN+U (U = 1 eV on Np)", "starting_structure": "a calculated one from the Alexandria database"}, "values": {"sites": {"Np": {"isomer_shift_mm_per_s": 41, "quadrupole_coupling_mm_per_s": null}}}, "ground_state": {"method": "r²SCAN+U", "program": "dft", "energy_above_hull_meV_per_atom": 0, "magnetic_order": "ferromagnetic", "kind_of_order_is_decided_in_this_method": false}, "notes_on_the_results": {"notes": ["At Np the calculation gives a quadrupole coupling eQVzz of −22.66 mm/s, from Vzz = −11.6 along c and η = 0, with Vzz in 10²¹ V/m².", "No quadrupole coupling is given as a value, since the f shell may be partly filled, and this calculation can't be relied on for which of its orbitals are filled.", "No hyperfine field is given, since at Np it usually comes mostly from the 5f electrons' orbital moment, which needs spin–orbit coupling.", "The remaining notes are on the crystal's structure and ground state.", "The magnetic order is undecided, since the lowest states are too close to rank with confidence.", "An order of the f orbitals shifts atoms by up to 0.01 Å, which is averaged out in the structure that is given.", "The electrons with a U may settle in several states, and this is the lowest that a search found in this cell."]}, "run_times": {"this_property": ["r²SCAN single point (32 atoms, 36 k-points, spin-polarised): 2.0 min on 4 vCPUs (Intel Xeon).", "r²SCAN single point (32 atoms, 112 k-points, spin-polarised): 65 s on 16 vCPUs (Intel Xeon).", "r²SCAN single point with electric field gradients (32 atoms, 112 k-points, spin-polarised, 800 eV cutoff): 2.2 min on 16 vCPUs (Intel Xeon).", "Together these used 61 vCPU-minutes."]}}